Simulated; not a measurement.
{"formula": "GdIn", "space_group": "P4/mmm", "property": "optical response and colour of a metal", "method": {"name": "r²SCAN", "program": "dft", "known_error": "In our tests on 21 metals, its reflectance near 633 nm missed the measured one by 4 percentage points in the median, but by 19 to 28 in copper, TiN and AuAl₂, and in an earlier test by 38 in VN."}, "notes": ["The spectrum is that of independent particles, without local fields or spin–orbit coupling. The free electrons' damping isn't calculated, but taken as 0.1 eV. The transitions between bands are smeared by 0.1 eV, and their lifetimes, which would smooth peaks and dips, are left out.", "A reflectance is a flat surface's at normal incidence, and the colour is that of its mirror reflection in daylight. They and ε are means over polarisations. The film is free-standing and has that mean ε, and the sunlight is AM1.5G. The sphere is far smaller than the wavelength, and a value for a range is a mean over photon energy. The dip is the lowest clear local minimum from 390 to 750 nm, and its place is only rough.", "These are the figures of the magnetic order that is given, and can change much with that order. The plasma energy and colour can be far off if the moments are false. r²SCAN misplaces the f levels of Gd, so the transitions from or to them are unreliable.", "The lowest plasmon is taken as the first energy at which ε₁ rises through zero with an ε₂ under 2, or under 5 if that zero is sharp. The strongest peak of energy loss can lie far higher. Over 8 eV ε₁ often grazes zero, so the plasmon can be many eV wide, and another zero could have counted. Its energy hasn't been tested against measurement.", "The remaining notes are on the crystal's structure and ground state.", "r²SCAN can choose the wrong magnetic order in a metal."], "values": {"unscreened_plasma_energy_of_free_electrons_eV": 3.84, "least_unscreened_plasma_energy_over_polarisations_eV": 2.54, "polarisation_of_plasmon_and_onset": "across c", "lowest_plasmon_eV": 12.37, "interband_onset_eV": null, "reflectance_percent": {"450 nm": 51, "550 nm": 52, "633 nm": 51, "650 nm": 50}, "permittivity_at_633_nm": {"ε1": 3.0, "ε2": 19}, "dip_in_reflectance": {"wavelength_nm": 730, "reflectance_percent": 48}, "interband_ε2": {"0.5 eV": 39, "0.75 eV": 31, "1 eV": 27, "1.25 eV": 18, "1.5 eV": 17, "2 eV": 19, "3 eV": 13, "5 eV": 7.1}, "colour_CIELAB": {"L*": 77, "a*": -3, "b*": 1, "C*": 3}, "sunlight_absorbed_by_an_opaque_piece_percent": 45, "daylight_through_a_10_nm_film_percent": 23, "width_of_hyperbolic_range_eV": 0.0, "absorption_of_a_small_sphere_in_water_um2_per_um3": {"400 to 700 nm": 16, "700 to 1350 nm": 6.8}, "mean_interband_ε2_from_800_to_2500_nm": 26}, "structure": {"cell": {"a": 3.446, "c": 4.531}, "sites": [["Gd", "1a", 0, 0, 0], ["In", "1d", 0.5, 0.5, 0.5]], "relaxed_in": "r²SCAN", "starting_structure": "a measured one from the Crystallography Open Database"}, "ground_state": {"method": "r²SCAN", "program": "dft", "energy_above_hull_meV_per_atom": 0, "magnetic_order": "antiferromagnetic"}, "notes_on_the_results": {"notes": ["The free electrons' plasma energy is 3.84 eV (4.3 across c and 2.5 along c). The plasmon is given for light polarised across c, where the crystal conducts best. That polarisation's ε₁ first rises through zero at 1.48 eV, but with an ε₂ of 19 that is too damped to count as a plasmon. The lowest zero that is sharp, or has little loss, is the plasmon at 12.37 eV.", "For light polarised across c, the ε₂ of the transitions between bands is already over 1 at 0.3 eV, the lowest energy that is looked at, so no onset is given. A clear window, in which it stays under 1 just above the plasmon, is looked for only where the plasmon lies under 5 eV.", "At 633 nm, depending on the polarisation, it reflects 53% across c and 46% along c, a contrast of 8 points by the unrounded values.", "The absorption of a small sphere of it in water has no strong, clear peak between 0.5 and 5 eV, but rises to 71 μm² per μm³ by 5 eV. The sphere's plasmon needs ε₁ near −3.5 and a small ε₂.", "From 3.67 eV to 5.01 eV, ε₁ is negative for one polarisation and positive for another, and that is the widest of several such stretches. But to count as hyperbolic it has to be larger in size than ε₂ in both, and no such range is 0.05 eV wide. Within that stretch it comes nearest at 4.43 eV, where ε is −2.0 + 9.3i across c and 1.8 + 8.2i along c.", "The remaining notes are on the crystal's structure and ground state.", "The crystal's relaxation began in space group Pm-3m with 2 atoms in the primitive cell, and didn't keep that symmetry."]}, "run_times": {"this_property": ["r²SCAN single point with independent-particle optics (4 atoms, 1,960 k-points, 55 empty bands, spin-polarised): 53 min on 4 vCPUs (AMD EPYC)."]}}